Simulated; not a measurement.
{"formula": "NaBrO3", "space_group": "P2_13", "property": "relaxed structure and ground state", "method": {"name": "PBE+D3", "program": "dft", "in_general": "The crystal is relaxed with density functional theory in a plane-wave PAW code, using PBE+D3, with spin. That is PBE, a GGA functional, with the D3(BJ) correction for dispersion forces. DFT starts from a learned potential's guess (PET-MAD or PET-OMat) where that lies near the starting structure, and from the starting structure too where the guess goes far. A few collinear magnetic orders are tried wherever a moment survives, and the relaxation keeps the starting symmetry unless such an order lowers it. All this is at 0 K, for perfectly ordered crystals, without zero-point energy, spin–orbit coupling or a Hubbard U."}, "values": {"volume_Å3_per_atom": 15.08, "density_g_per_cm3": 3.32, "formation_energy_eV_per_atom": -0.634, "band_gap_eV": 4.54, "least_direct_gap_eV": 4.54, "magnetic_order": "none"}, "structure": {"cell": {"a": 6.707}, "sites": [["Na", "4a", 0.077, 0.077, 0.077], ["Br", "4a", 0.4046, 0.4046, 0.4046], ["O", "12b", 0.0069, 0.2156, 0.4002]], "relaxed_in": "PBE+D3", "starting_structure": "a measured one from the Crystallography Open Database", "before_relaxation": {"space_group": "P2_13", "cell": {"a": 6.707}, "sites": [["Na", "4a", 0.0775, 0.0775, 0.0775], ["Br", "4a", 0.4067, 0.4067, 0.4067], ["O", "12b", 0.0085, 0.2118, 0.4036]]}}, "measured": ["Measured at an unlisted temperature: a = 6.707 Å (Abrahams and Bernstein, Acta Crystallographica B 33, 3601, 1977; COD 2106225). The relaxed volume is the same. In the measured cell, the relaxed fractional coordinates put every atom within 0.04 Å of its measured place."], "notes_on_the_results": {"notes": ["Relaxed NaBrO₃: space group P2_13, 20 atoms in the primitive cell, 15.08 Å³ per atom, 3.32 g/cm³", "Neighbours: Na has 6 O (3 at 2.40 and 3 at 2.49 Å) [NaO₆ octahedron, angles 82 to 106°]. Br has 3 O at 1.68 Å [BrO₃ trigonal pyramid]. O has 1 Br at 1.68 Å and 2 Na at 2.40 and 2.49 Å.", "Formation energy: −0.634 eV per atom, from bcc Na (space group Im-3m), solid Br₂ (space group Cmce) and O₂ molecules.", "Magnetism: no moments survive from a start with parallel spins.", "Band gap (PBE+D3): 4.54 eV, direct, at a point near k = (0.4, 0, 0). The valence bands are as high at a point near k = (0.37, 0.03, 0.23), to within 0.01 eV. Here k is in the reciprocal axes of the conventional cell."]}, "run_times": {"this_calculation": ["PBE+D3 single point, 2 runs (20 atoms): 9 s (32 k-points, spin-polarised) and 13 s (128 k-points) on 4 vCPUs.", "PBE+D3 relaxation (20 atoms, 32 k-points, 6 steps): 29 s on 4 vCPUs (AMD EPYC).", "PBE+D3 single point with band energies, 2 runs (20 atoms, 32 k-points): 44 s (bands at 33 k-points) and 44 s (bands at 32 k-points) on 4 vCPUs (AMD EPYC).", "s-dftd3, D3 dispersion energies at several volumes (20 atoms): 1 s on 4 vCPUs (AMD EPYC).", "Together these used 9.3 vCPU-minutes."]}}